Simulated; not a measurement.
{"formula": "CaMgSi2O6", "space_group": "C2/c", "property": "point defect", "of": {"defect": "O vacancy", "site": ["O", "8f", 0.1382, 0.2505, 0.6798]}, "method": {"name": "DD-RSH-CAM supercell at one k-point, with the atoms held where r²SCAN left them after a search in PBEsol, and corrected for its size", "program": "VASP 6.6.1, with our DFT code for the band gap and the permittivities, and pydefect 0.10.1 for the correction", "known_error": "Seven anion vacancies' levels were 0.2 eV from measured ones on average."}, "notes": ["Only the nearest neighbours are listed, so longer bonds may be left out.", "In our tests on nine oxides of Zn, Cd or main-group metals, DD-RSH-CAM's gap was always wider than the measured one, by 0.7 eV on average. So this gap may be too wide, and levels may lie nearer one edge or both than is given.", "The remaining notes are on the crystal's structure and ground state.", "The gap in r²SCAN is typically 20 to 30% too narrow, by our tests."], "caution": "Some of these results are doubtful; see the notes after them.", "structure": {"cell": {"a": 9.759, "b": 8.907, "c": 5.26, "beta": 105.98}, "sites": [["Ca", "4e", 0, 0.1993, 0.25], ["Mg", "4e", 0, 0.5913, 0.25], ["Si", "8f", 0.2136, 0.0935, 0.7691], ["O", "8f", 0.1157, 0.4123, 0.1425], ["O", "8f", 0.1382, 0.2505, 0.6798], ["O", "8f", 0.1494, 0.0174, 0.0028]], "relaxed_in": "r²SCAN", "starting_structure": "a measured one from the Crystallography Open Database"}, "values": {"host_band_gap_eV": 9.24, "stable_charges": [2, 0], "further_charges_may_be_stable": true, "transition_levels": [{"charges": "+2/0", "above_valence_band_eV": 5.35, "below_conduction_band_eV": 3.89}]}, "ground_state": {"method": "r²SCAN", "program": "our DFT code", "energy_above_hull_meV_per_atom": 0, "magnetic_order": "none"}, "notes_on_the_results": {"notes": ["Charges from +2 to 0 were calculated, in a supercell of 80 atoms whose images lie 9.8 Å apart. There, at one mean-value k-point, away from Γ, VASP relaxed eight defect structures with PBEsol, and then, with r²SCAN, the best at each charge that the defect held. A relaxation stops, often at its first step in the second functional, once it is predicted to gain under 4 meV more in the first or 8 meV in the second, and that gain is counted. One that runs out of steps may have up to 50 meV left. The size correction (after Kumagai and Oba) uses a static permittivity of 7.3 to 9.5 by axis. Of three sites it is on the one that is lowest at a charge of +2, by 0.40 and 2.68 eV in PBEsol. Its other charges were started only there, and on another site its levels may differ.", "VASP then ran DD-RSH-CAM on three of the defect's structures and on the perfect cell, with the atoms held. Those are the states that were stable in r²SCAN or might become so, and the hybrid hasn't tested any other charge. The valence-band top is the perfect cell's highest level, moved by r²SCAN's step from its k-point to the true top, and the gap of 9.2 eV is DD-RSH-CAM's by our DFT code. DD-RSH-CAM's share of exact exchange falls from 100% at short range to 35% at long range, which is the inverse of the crystal's electronic permittivity, and is half way between at 0.3 Å.", "As the Fermi level rises through the gap, the defect's charge goes from +2 to 0. (+2/0) lies 5.35 eV above the valence-band top and 3.89 eV below the conduction-band bottom. It takes more than one electron at once (negative U), and there the charge +1 lies 0.68 eV higher. No negative state was found to be stable in the gap.", "Counting from the valence-band top, the study from r²SCAN's energies, in HSE06's gap of 7.0 eV, has (+2/0) at 3.61 eV. That puts (+2/0) 3.40 eV below HSE06's conduction-band bottom.", "At a charge of +2, one Si atom nearby moves 1.2 Å away from the site, and then has 4 O at 1.58 to 1.72 Å. At a charge of 0, its nearest Si (at first 1.59 Å away) moves about 0.2 Å inwards.", "At a charge of 0, DD-RSH-CAM leaves a force of 1.1 eV/Å, net of any in the perfect cell, on an atom, so that state might gain up to some tenths of an eV by relaxing.", "No run was made at a negative charge, since the search stops where PBEsol shows no level of the defect's own for more electrons, so such a state isn't ruled out.", "The remaining notes are on the crystal's structure and ground state.", "Learned potentials relaxed some other structures of this formula and put them higher, and DFT didn't calculate them, so one may still be lower."]}, "run_times": {"this_property": ["Our DFT code, r²SCAN DFPT permittivity and Born charges with their ground state (20 atoms, 45 k-points, further k-points of its own for the field's response): 10 s on 16 vCPUs (AMD EPYC).", "Our DFT code, RPA@r²SCAN dielectric matrix at one q-point with its ground state (20 atoms, 2 k-points, 917 empty bands, 150 eV screening cutoff): 17 s on 16 vCPUs (AMD EPYC).", "Our DFT code, DD-RSH-CAM single point (20 atoms, 30 k-points): 45 s on 16 vCPUs (AMD EPYC).", "Our DFT code, r²SCAN single point (20 atoms, 45 k-points): 6 s on 4 vCPUs (AMD EPYC).", "Our DFT code, HSE06 single point (20 atoms, 30 k-points): 35 s on 16 vCPUs (AMD EPYC).", "Our DFT code, r²SCAN single point with band energies (20 atoms, 90 k-points, bands at 4 k-points): 21 s on 4 vCPUs (AMD EPYC).", "Our DFT code, r²SCAN DFPT Γ-point phonons, permittivity and Born charges with their ground state (20 atoms, 45 k-points, further k-points of its own for the field's response): 82 s on 16 vCPUs (Intel Xeon).", "pydefect, finite-size charge corrections, 10 runs: 2 to 3 s each on 4 vCPUs, summing to 24 s.", "Its runs, timed or not, include those on the perfect crystal, and the semilocal search for the defect's structures."]}}